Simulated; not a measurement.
{"formula": "LaNiRhGaSn", "space_group": "P4/nmm", "property": "optical response and colour of a metal", "method": {"name": "r²SCAN", "program": "dft", "known_error": "In our tests on 21 metals, its reflectance near 633 nm missed the measured one by 4 percentage points in the median, but by 19 to 28 in copper, TiN and AuAl₂, and in an earlier test by 38 in VN."}, "notes": ["The spectrum is that of independent particles, without local fields or spin–orbit coupling. The free electrons' damping isn't calculated, but taken as 0.1 eV. The transitions between bands are smeared by 0.1 eV, and their lifetimes, which would smooth peaks and dips, are left out.", "A reflectance is a flat surface's at normal incidence, and the colour is that of its mirror reflection in daylight. They and ε are means over polarisations. The film is free-standing and has that mean ε, and the sunlight is AM1.5G. The sphere is far smaller than the wavelength, and a value for a range is a mean over photon energy.", "r²SCAN misplaces the f levels of La, so the transitions from or to them are unreliable.", "The lowest plasmon is taken as the first energy at which ε₁ rises through zero with an ε₂ under 2, or under 5 if that zero is sharp. The strongest peak of energy loss can lie far higher. Over 8 eV ε₁ often grazes zero, so the plasmon can be many eV wide, and another zero could have counted. Its energy hasn't been tested against measurement."], "values": {"unscreened_plasma_energy_of_free_electrons_eV": 3.89, "least_unscreened_plasma_energy_over_polarisations_eV": 3.43, "polarisation_of_plasmon_and_onset": "across c", "lowest_plasmon_eV": 13.18, "interband_onset_eV": null, "reflectance_percent": {"450 nm": 49, "550 nm": 53, "633 nm": 53, "650 nm": 53}, "permittivity_at_633_nm": {"ε1": -1.0, "ε2": 18}, "interband_ε2": {"0.5 eV": 67, "0.75 eV": 37, "1 eV": 29, "1.25 eV": 22, "1.5 eV": 19, "2 eV": 18, "3 eV": 8.9, "5 eV": 6.6}, "plasmonic_quality_−ε1/ε2_at_633_nm": 0.06, "colour_CIELAB": {"L*": 78, "a*": -1, "b*": 5, "C*": 5}, "sunlight_absorbed_by_an_opaque_piece_percent": 43, "daylight_through_a_10_nm_film_percent": 28, "width_of_hyperbolic_range_eV": 0.0, "absorption_of_a_small_sphere_in_water_um2_per_um3": {"400 to 700 nm": 20, "700 to 1350 nm": 6.5}, "mean_interband_ε2_from_800_to_2500_nm": 31}, "structure": {"origin_choice": 2, "cell": {"a": 4.366, "c": 10.233}, "sites": [["La", "2c", 0.25, 0.25, 0.264], ["Ni", "2c", 0.25, 0.25, 0.6091], ["Rh", "2a", 0.75, 0.25, 0], ["Ga", "2b", 0.75, 0.25, 0.5], ["Sn", "2c", 0.25, 0.25, 0.8577]], "relaxed_in": "r²SCAN", "starting_structure": "a calculated one from the Open Quantum Materials Database"}, "ground_state": {"method": "r²SCAN", "program": "dft", "energy_above_hull_meV_per_atom": 41, "magnetic_order": "none"}, "notes_on_the_results": {"notes": ["The free electrons' plasma energy is 3.89 eV (4.1 across c and 3.4 along c). The plasmon is given for light polarised across c, where the crystal conducts best. That polarisation's ε₁ first rises through zero at 1.64 eV, but with an ε₂ of 20 that is too damped to count as a plasmon. The lowest zero that is sharp, or has little loss, is the plasmon at 13.18 eV.", "Up to 8 eV, the mean ε₂ of the transitions between bands has a local peak of 6.9 at 6.0 eV. For light polarised across c, the ε₂ of the transitions between bands is already over 1 at 0.3 eV, the lowest energy that is looked at, so no onset is given. A clear window, in which it stays under 1 just above the plasmon, is looked for only where the plasmon lies under 5 eV.", "At 633 nm, depending on the polarisation, it reflects 55% across c and 50% along c, a contrast of 5 points.", "The absorption of a small sphere of it in water has no strong, clear peak between 0.5 and 5 eV, but rises to 73 μm² per μm³ by 5 eV. The sphere's plasmon needs ε₁ near −3.5 and a small ε₂.", "From 2.27 eV to 3.48 eV, ε₁ is negative for one polarisation and positive for another, and that is the widest of several such stretches. But to count as hyperbolic it has to be larger in size than ε₂ in both, and no such range is 0.05 eV wide. Within that stretch it comes nearest at 3.00 eV, where ε is −1.8 + 9.1i across c and 1.8 + 8.8i along c."]}, "run_times": {"this_property": ["r²SCAN single point with independent-particle optics (10 atoms, 294 k-points, 147-point k-mesh for the optics, 177 bands, k·p interpolation between the k-points): 2.6 min on 4 vCPUs (AMD EPYC)."]}}